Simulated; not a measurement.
{"guest": "H", "face": "ScSi(010)", "about": "H on the face and between the atoms under it. That bears on whether it gathers at the face of a growing film of ScSi, or is buried in it. The face was cut from the crystal with a = 3.98, b = 9.87, c = 3.66 Å, with Sc outermost.", "coverage": "1 H atom in the cell, or 1.7 on each nm²", "method": "Plane-wave PAW DFT in VASP 6.6.1, with its usual datasets at 450 eV. rev-vdW-DF2 made the structures, from the proposals of the learned potential PET-MAD. RPBE, BEEF-vdW and r²SCAN+rVV10 are single points on those, with all lengths scaled to each one's own lattice. The face is an ideal one, in a small cell with no other defect, and energies are electronic unless they say otherwise. The slab is Sc24Si24, 12.5 Å thick with its lowest 16 atoms held, in a cell of 0.58 nm² by 26.1 Å. Its k-mesh is 3×3 for structures and 4×4 shifted for energies, which are extrapolated from a Gaussian smearing of 0.2 eV, and have a dipole correction. The slab's runs have no spin, and each state was tested for a magnet from one start in rev-vdW-DF2. Against rev-vdW-DF2's, lengths are +1.2% in RPBE, +0.1% in BEEF-vdW, +0.2% in r²SCAN+rVV10. A depth is measured from the surface that a ball of radius 4 Å traces as it rolls over the film's nuclei. An atom is on the face where that is negative, shallow down to 2.15 Å, and deep from there to 4.3 Å.", "search": "PET-MAD relaxed 224 starts of the atom, on the face and under it, and found 9 minima that leave the other atoms on their sites. DFT relaxed the lowest few of each zone. A zone's state is the lowest that ended there. Any structure in which whole planes of the film had slid was set aside, even if lower, since these values are for the unfaulted film. PET-MAD then tried 11 bands between near minima, and 48 pushes of the atom. A top is the highest saddle that DFT converged on the lowest route that was found between two states, and was followed down on both sides. A route may begin at any site on the face whose depth is less than −0.8 Å, since moves along the face are taken to be easier. A lower state or route may exist, and a hop this near the face needn't have the bulk's barrier.", "known_errors": ["Our check against measurements, mostly quoted ones, had only lone atoms in pure metals, with no halogen and only two on a lattice site. It added the interstitials' zero-point energies. For the deepest H's energy against the enthalpy of solution in the bulk, in 14 cases (H), rev-vdW-DF2 was off by a mean 0.11 eV (24% of their mean size), and by 21% in the changes between them, which met our mark. The first figure is 42% in RPBE, 52% in BEEF-vdW and 23% in r²SCAN+rVV10. For the face's state against the deepest, beside the enthalpy of segregation, in 15 cases (C, S, Si and H), rev-vdW-DF2 was off by a mean 0.29 eV (23% of their mean size), and by 56% in the changes between them, which missed our mark. The first figure is 25% in RPBE, 25% in BEEF-vdW and 30% in r²SCAN+rVV10. Those on a lattice site were off by 0.70 eV (50%) and 0.75 eV (79%), against measurements that we had marked beforehand as weak.", "For the barriers against measured ones, most of which are of diffusion in the bulk and were set beside the inner hop's, in 15 cases (C, H, N and O), rev-vdW-DF2 was off by a mean 0.24 eV (18% of their mean size), and by 34% in the changes between them, which missed our mark. The first figure is 17% in RPBE, 19% in BEEF-vdW and 19% in r²SCAN+rVV10.", "In random samples, the differences between a case's states and tops moved by a mean 0.01 eV (1% of their mean size) and at most 0.10 eV, in 174 cases, with two more k-points each way in rev-vdW-DF2. Lone atoms' formation energies then moved by a mean 0.01 eV (1% of their mean size) and at most 0.14 eV, in 171 cases. The Bader charges' grid wasn't tested.", "Our DFT code, a second code with its own datasets, differed on the energies between states and tops by a mean 0.02 eV (1% of their mean size) and at most 0.14 eV, in 122 cases, and in r²SCAN+rVV10 by a mean 0.02 eV (1% of their mean size) and at most 0.15 eV, in 122 cases. It didn't repeat the formation energies.", "On lattice sites, a larger slab moved those differences in rev-vdW-DF2 by a mean 0.11 eV (13% of their mean size) and at most 0.53 eV, in 18 cases, and the formation energies by a mean 0.09 eV (5% of their mean size) and at most 0.59 eV, in 20 cases.", "Between the atoms, a larger slab moved those differences in rev-vdW-DF2 by a mean 0.08 eV (4% of their mean size) and at most 0.37 eV, in 9 cases, and the formation energies by a mean 0.05 eV (4% of their mean size) and at most 0.20 eV, in 9 cases.", "With three times the starts, on the same potential, 1 of 119 states and 1 of 15 tops were new or over 0.05 eV lower."], "states": {"on the face": {"formation_energy_eV": {"from": "½ H2, in the gas", "rev-vdW-DF2": -0.34, "RPBE": -0.23, "BEEF-vdW": -0.24, "r²SCAN+rVV10": -0.39, "range": "0.16 eV, 53% of their mean size", "signs": "agree"}, "in_rev-vdW-DF2": {"depth_Å": -1.58, "height_over_the_clean_face's_outermost_atoms_Å": 1.37, "nearest_neighbours_Å": {"Sc": [2.07, 2.07]}, "bader_charge_e": -0.62, "largest_move_of_a_film_atom_Å": 0.22, "strain_energy_of_the_film_without_its_guests_on_the_structures_mesh_eV": 0.32, "wavenumbers_cm-1": "557 861 918", "it_and_its_neighbours_Å": "H 0.00 0.00 1.37; Sc -0.01 1.65 0.13; Sc -0.01 -1.66 0.13"}}, "shallow": {"formation_energy_eV": {"from": "½ H2, in the gas", "rev-vdW-DF2": 0.41, "RPBE": 0.62, "BEEF-vdW": 0.61, "r²SCAN+rVV10": 0.46, "range": "0.21 eV, 40% of their mean size", "signs": "agree"}, "energy_over_that_on_the_face_eV": {"rev-vdW-DF2": 0.74, "RPBE": 0.85, "BEEF-vdW": 0.86, "r²SCAN+rVV10": 0.85, "range": "0.12 eV, 15% of their mean size", "signs": "agree"}, "in_rev-vdW-DF2": {"depth_Å": 1.62, "height_over_the_clean_face's_outermost_atoms_Å": -1.85, "nearest_neighbours_Å": {"Si": [1.84], "Sc": [1.92, 2.0, 2.0]}, "bader_charge_e": -0.65, "largest_move_of_a_film_atom_Å": 0.1, "strain_energy_of_the_film_without_its_guests_on_the_structures_mesh_eV": 0.08, "wavenumbers_cm-1": "572 1218 1261", "it_and_its_neighbours_Å": "H 0.00 0.00 -1.85; Si -1.82 0.00 -2.11; Sc 0.27 0.00 0.05; Sc 0.27 -1.82 -2.62; Sc 0.27 1.83 -2.62"}}, "deep": {"formation_energy_eV": {"from": "½ H2, in the gas", "rev-vdW-DF2": -0.22, "RPBE": 0.01, "BEEF-vdW": -0.03, "r²SCAN+rVV10": -0.22, "range": "0.23 eV, 192% of their mean size", "signs": "too near zero to tell"}, "energy_over_that_on_the_face_eV": {"rev-vdW-DF2": 0.12, "RPBE": 0.24, "BEEF-vdW": 0.22, "r²SCAN+rVV10": 0.17, "range": "0.12 eV, 64% of their mean size", "signs": "agree"}, "in_rev-vdW-DF2": {"depth_Å": 3.56, "height_over_the_clean_face's_outermost_atoms_Å": -3.82, "nearest_neighbours_Å": {"Sc": [2.14, 2.14, 2.17, 2.17], "Si": [2.48, 2.48]}, "bader_charge_e": -0.58, "largest_move_of_a_film_atom_Å": 0.07, "strain_energy_of_the_film_without_its_guests_on_the_structures_mesh_eV": 0.09, "wavenumbers_cm-1": "801 846 867", "it_and_its_neighbours_Å": "H 0.00 0.00 -3.82; Sc 0.00 -1.78 -2.64; Sc 0.00 1.79 -2.64; Sc -1.94 0.00 -4.78; Sc 1.95 0.00 -4.78; Si 0.00 1.88 -5.44; Si 0.00 -1.88 -5.44"}}}, "barriers": {"rates": "By transition-state theory for one atom, at kT/h over the highest in free energy of the top and the two states, with no tunnelling or count of equivalent paths. Only that atom vibrates, harmonically and as in rev-vdW-DF2, with modes under 50 cm⁻¹ raised to that. At a top it has the two modes across its own motion.", "°C": [200, 300, 400], "from the face to the shallow state": {"route": "PET-MAD's route has 2 saddles, of which DFT tried the highest 2.", "inward": {"barrier_eV": {"rev-vdW-DF2": 1.35, "RPBE": 1.42, "BEEF-vdW": 1.47, "r²SCAN+rVV10": 1.49, "range": "0.14 eV, 10% of their mean size"}, "rev-vdW-DF2_zero_point_change_to_the_top_eV": 0.02, "rev-vdW-DF2_prefactor_at_300_°C_per_s": "8.0e+12", "log10_rate_constant_per_s": {"rev-vdW-DF2": [-1.7, 0.8, 2.6], "RPBE": [-2.5, 0.2, 2.1], "BEEF-vdW": [-3.0, -0.2, 1.7], "r²SCAN+rVV10": [-3.2, -0.4, 1.6], "range": [1.5, 1.2, 1.0]}}, "outward": {"barrier_eV": {"rev-vdW-DF2": 0.61, "RPBE": 0.57, "BEEF-vdW": 0.61, "r²SCAN+rVV10": 0.64, "range": "0.07 eV, 12% of their mean size"}, "rev-vdW-DF2_zero_point_change_to_the_top_eV": -0.02, "rev-vdW-DF2_prefactor_at_300_°C_per_s": "9.2e+12", "log10_rate_constant_per_s": {"rev-vdW-DF2": [6.7, 7.8, 8.6], "RPBE": [7.1, 8.2, 8.9], "BEEF-vdW": [6.6, 7.8, 8.6], "r²SCAN+rVV10": [6.3, 7.5, 8.3], "range": [0.8, 0.7, 0.6]}}, "top_in_rev-vdW-DF2": {"depth_Å": 0.69, "height_over_the_clean_face's_outermost_atoms_Å": -1.1, "nearest_neighbours_Å": {"Si": [1.75, 2.05], "Sc": [1.82, 1.87]}, "bader_charge_e": -0.69, "largest_move_of_a_film_atom_Å": 0.22, "strain_energy_of_the_film_without_its_guests_on_the_structures_mesh_eV": 0.19, "wavenumbers_cm-1": "958 1736", "it_and_its_neighbours_Å": "H 0.00 0.00 -1.10; Si -1.34 0.70 -0.21; Sc 0.76 -1.19 0.05; Sc 0.77 0.66 -2.67; Si -1.30 -1.21 -2.12"}, "minima_on_its_two_sides_in_rev-vdW-DF2": {"outer": {"is": "shallow", "depth_Å": 0.12, "eV_against_the_top_on_the_structures_mesh": -0.45}, "inner": {"is": "shallow", "depth_Å": 1.62, "eV_against_the_top_on_the_structures_mesh": -0.58}}}, "from the shallow state to the deep state": {"route": "PET-MAD's route has 1 saddle.", "inward": {"barrier_eV": {"rev-vdW-DF2": 0.28, "RPBE": 0.26, "BEEF-vdW": 0.27, "r²SCAN+rVV10": 0.28, "range": "0.02 eV, 7% of their mean size"}, "rev-vdW-DF2_zero_point_change_to_the_top_eV": -0.02, "rev-vdW-DF2_prefactor_at_300_°C_per_s": "8.9e+12", "log10_rate_constant_per_s": {"rev-vdW-DF2": [10.1, 10.6, 11.0], "RPBE": [10.3, 10.8, 11.2], "BEEF-vdW": [10.3, 10.8, 11.1], "r²SCAN+rVV10": [10.1, 10.6, 11.0], "range": [0.2, 0.2, 0.2]}}, "outward": {"barrier_eV": {"rev-vdW-DF2": 0.91, "RPBE": 0.87, "BEEF-vdW": 0.91, "r²SCAN+rVV10": 0.96, "range": "0.09 eV, 10% of their mean size"}, "rev-vdW-DF2_zero_point_change_to_the_top_eV": 0.02, "rev-vdW-DF2_prefactor_at_300_°C_per_s": "8.6e+12", "log10_rate_constant_per_s": {"rev-vdW-DF2": [3.1, 4.8, 6.1], "RPBE": [3.5, 5.1, 6.3], "BEEF-vdW": [3.1, 4.8, 6.0], "r²SCAN+rVV10": [2.5, 4.4, 5.7], "range": [1.0, 0.7, 0.6]}}, "top_in_rev-vdW-DF2": {"depth_Å": 2.12, "height_over_the_clean_face's_outermost_atoms_Å": -2.5, "nearest_neighbours_Å": {"Si": [1.65], "Sc": [1.95, 1.95]}, "bader_charge_e": -0.77, "largest_move_of_a_film_atom_Å": 0.15, "strain_energy_of_the_film_without_its_guests_on_the_structures_mesh_eV": 0.12, "wavenumbers_cm-1": "1238 1540", "it_and_its_neighbours_Å": "H 0.00 0.00 -2.50; Si -1.59 0.00 -2.09; Sc 0.54 -1.87 -2.62; Sc 0.54 1.87 -2.62"}, "minima_on_its_two_sides_in_rev-vdW-DF2": {"outer": {"is": "shallow", "depth_Å": 1.62, "eV_against_the_top_on_the_structures_mesh": -0.27}, "inner": {"is": "deep", "depth_Å": 3.57, "eV_against_the_top_on_the_structures_mesh": -0.89}}}}, "doubts": ["Some of these results are doubtful; see the notes after them."], "notes_on_the_results": {"doubts": ["The top before the deep state may be a magnet, as its test with spin gave no usable energy."]}, "run_times": ["rev-vdW-DF2 single points on a crystal at several volumes in VASP (4 atoms): 665 s on 16 vCPUs (AMD EPYC).", "RPBE single points on a crystal at several volumes in VASP (4 atoms): 237 s on 16 vCPUs (AMD EPYC).", "BEEF-vdW single points on a crystal at several volumes in VASP (4 atoms): 801 s on 16 vCPUs (Intel Xeon).", "r²SCAN+rVV10 single points on a crystal at several volumes in VASP (4 atoms): 716 s on 16 vCPUs (Intel Xeon).", "a search with the learned potential PET-MAD, 6 runs (48 to 49 atoms): 5 to 445 s each on 16 vCPUs (AMD EPYC, Intel Xeon).", "rev-vdW-DF2 relaxation of a slab in VASP, with the learned potential PET-MAD choosing the steps, 9 runs (48 to 49 atoms): 440 to 1,655 s each on 16 vCPUs (AMD EPYC, Intel Xeon).", "rev-vdW-DF2 single point on a slab in VASP, with Bader's charges by critic2, 7 runs (48 to 49 atoms): 276 to 732 s each on 16 vCPUs (AMD EPYC, Intel Xeon).", "RPBE, BEEF-vdW and r²SCAN+rVV10 single points on a slab in VASP, 6 runs (48 to 49 atoms): 854 to 2,392 s each on 16 vCPUs (AMD EPYC, Intel Xeon).", "rev-vdW-DF2 test for spin in VASP (48 atoms): 1,075 s on 16 vCPUs (Intel Xeon).", "rev-vdW-DF2 test for spin, force constants of a guest, and single point without it in VASP, 5 runs (49 atoms): 1,809 to 6,009 s each on 16 vCPUs (AMD EPYC, Intel Xeon).", "rev-vdW-DF2 search for a saddle in VASP, with the learned potential PET-MAD choosing the steps, 3 runs (49 atoms): 816 to 1,147 s each on 16 vCPUs (AMD EPYC, Intel Xeon).", "rev-vdW-DF2 relaxations from a saddle's two sides in VASP, with the learned potential PET-MAD choosing the steps, 2 runs (49 atoms): 1,975 to 2,868 s each on 16 vCPUs (AMD EPYC).", "rev-vdW-DF2 relaxation of a molecule, and its single points in four functionals, in VASP (2 atoms): 132 s on 16 vCPUs (AMD EPYC)."]}